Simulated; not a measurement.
{"formula": "W", "space_group": "Im-3m", "property": "dilute substitutional solute", "of": {"solute": "Rh"}, "method": {"name": "r²SCAN supercell, relaxed in a fixed cell and corrected for its strain", "program": "dft", "known_error": "In pure non-magnetic metals, plain r²SCAN missed 22 measured heats of solution by 0.13 eV on average and up to 0.5, 32 changes of volume by 0.6 Å³ and up to 3.8, with transition metals' the worst, and 18 bindings with a vacancy by 0.07 eV and up to 0.2, and all three heats at saturation were 0.3 to 0.7 eV too high."}, "notes": ["One atom of Rh took the place of one of W in a supercell of 54 atoms that repeats every 9.5 Å, and the atoms were relaxed in the fixed cell.", "No site between the atoms was calculated. Each relaxation kept its starting symmetry, so a lower form with less would have been missed. Zero-point motion and the entropy of vibrations are left out.", "The values leave out spin–orbit coupling."], "values": {"replaces": "W", "heat_of_solution_from_its_element_eV": 1.08, "heat_of_solution_at_saturation_eV": 1.48, "change_of_volume_Å3_per_solute_atom": -1.5, "strongest_binding_with_a_neighbouring_vacancy_eV": 0.67}, "structure": {"cell": {"a": 3.169}, "sites": [["W", "2a", 0, 0, 0]], "relaxed_in": "r²SCAN", "starting_structure": "a measured one from the Crystallography Open Database"}, "ground_state": {"method": "r²SCAN", "program": "dft", "energy_above_hull_meV_per_atom": 0, "magnetic_order": "none"}, "notes_on_the_results": {"notes": ["Its heat of solution is 1.08 eV, counted from fcc Rh (space group Fm-3m). At saturation the heat is 1.48 eV, with a chemical potential, counted from the element at 0 K, of −0.40 eV for Rh, in equilibrium with solid WRh₂ from Alexandria. That heat depends on how stable solid WRh₂ really is, for which only a predicted structure was used. The higher that is, the less dissolves.", "Relaxing moves the nearest atoms: 14 W by under 0.01 Å on average. By the cell's stress and the host's bulk modulus, each atom of Rh would shrink the crystal by 1.5 Å³, or 10% of a mean atom's volume. The Rh has next to no moment.", "Its binding energy with a vacancy of W at 2.74 Å is 0.67 eV, so they attract. There the Rh moves 0.05 Å towards the empty site. With other neighbours it is 0.09 eV for W at 3.17 Å. Each is counted from the solute and the vacancy in cells of their own, with every cell corrected for its strain."]}, "run_times": {"this_property": ["Choice of a supercell: 3 s on 16 vCPUs (Intel Xeon).", "r²SCAN single point, 3 runs (1 atom, 24×24×24 k-mesh): 5 s each on 4 vCPUs (AMD EPYC), summing to 15 s.", "r²SCAN single point, 10 runs: from 25 s (53 atoms, 3×3×3 k-mesh, spin-polarised) to 3.2 min (53 atoms, 256 k-points) on 16 vCPUs (AMD EPYC), summing to 13 min.", "r²SCAN relaxation in a fixed cell, 8 runs (3×3×3 k-mesh): from 15 s to 43 s (both of those: 54 atoms, 4 steps) on 16 vCPUs (AMD EPYC), summing to 3.8 min.", "Together these used 4.6 vCPU-hours.", "Its runs, timed or not, include those on the perfect crystal, but not any shared ones behind its elements' energies and its competing phases."]}}